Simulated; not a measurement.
{"formula": "Ti4CuC3", "space_group": "P6_3/mmc", "property": "orbital make-up of the electronic states", "method": {"name": "r²SCAN, with Löwdin's projections of the states", "program": "our DFT code", "known_error": "In our tests on 61 crystals, our DFT code and VASP agreed within 0.05 eV on a centre and 1 point on a share nine times in ten, but another choice of orbitals often changes a share by 10 to 60% of itself, and typically moves a centre by 0.1 eV, or by 0.3 for an early metal's d and 0.7 for a metal's p."}, "notes": ["Our DFT code projects the states on free atoms' orbitals, made orthogonal by Löwdin's method, and our own script averages over energy, so counts and shares are approximate.", "A shell's centre is the mean energy of the middle 80% of its filled states, over all its element's atoms, and its marks are the means around their 10% and 90% points. Its count includes its share of the bonds, so a formally empty shell has one too.", "Energies are from the Fermi level, and states are counted down to −12 eV, or −17 for Ti 3d and C 2p. A shell may have gaps between its marks, so its centre is a mean and needn't be a level. Weight in a distant band can pull a mark far out, and the centre too.", "Densities of states are of both spins, and are converged to about 5%, except beside narrow peaks and in dips. Those at the Fermi level are averaged over about 0.1 eV, so beside a steep edge they take in its tail.", "The rest of the states lies in shells that aren't named, such as most elements' outer s, or in no orbital, as between the atoms. Most metals' empty p shells aren't projected on, so their neighbours' counts and shares take in part of that weight."], "caution": "The crystal's structure or ground state is in some doubt; see the notes after the results.", "structure": {"cell": {"a": 3.069, "c": 22.631}, "sites": [["Ti", "4e", 0, 0, 0.1605], ["Ti", "4f", "1/3", "2/3", 0.0532], ["Cu", "2c", "1/3", "2/3", 0.25], ["C", "2a", 0, 0, 0], ["C", "4f", "1/3", "2/3", 0.6126]], "relaxed_in": "r²SCAN", "starting_structure": "a calculated one from the Open Quantum Materials Database"}, "values": {"filled_shells": {"Ti 3d": {"electrons_per_atom": 2.8, "centre_eV": -2.8, "lower_mark_eV": null, "upper_mark_eV": -0.5}, "Cu 3d": {"electrons_per_atom": 9.7, "centre_eV": -3.17, "lower_mark_eV": -3.8, "upper_mark_eV": -2.4}, "C 2p": {"electrons_per_atom": 3.4, "centre_eV": -3.31, "lower_mark_eV": -5.0, "upper_mark_eV": -1.9}}, "states_at_the_fermi_level_per_eV_per_atom": 0.47, "mean_states_per_eV_per_atom_in_ranges_from_the_fermi_level": {"−1.5 to 0 eV": 0.33, "−0.3 to 0 eV": 0.47, "0 to 0.3 eV": 0.42, "0 to 1.5 eV": 0.47}, "shares_at_the_fermi_level_percent": {"Ti 3d": 69, "C 2p": 6, "Cu 3d": 4, "the rest": 21}, "states_at_the_fermi_level_per_eV_per_atom_of_its_element": {"Ti 3d": 0.65, "Cu 3d": 0.15, "C 2p": 0.081}}, "ground_state": {"method": "r²SCAN", "program": "our DFT code", "energy_above_hull_meV_per_atom": 83, "magnetic_order": "ferromagnetic", "kind_of_order_is_decided_in_this_method": false}, "notes_on_the_results": {"notes": ["Part of Ti 3d lies far down, among the s bands, which pull its lower mark down to −7.3 eV, so that isn't given as a value.", "Within 1.5 eV of the Fermi level the density of states, per eV and atom and averaged over about 0.1 eV, is highest (0.83) at +1.05 eV. It stays above half of that from +0.58 to +1.28 eV. Within 1.5 eV of the Fermi level it is lowest (0.21) at −0.95 eV.", "The remaining notes are on the crystal's structure and ground state.", "The magnetic order is undecided, since the lowest states are too close to rank with confidence. DFT often gives a metal weak moments that the real one lacks, so this one's may not be real."]}, "run_times": {"this_property": ["Our DFT code, r²SCAN single point with density of states (16 atoms, 507 k-points, 1,875-point k-mesh for the density of states, spin-polarised): 43 s on 16 vCPUs (AMD EPYC)."]}}